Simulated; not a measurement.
{"title": "Te in place of Ge, by its depth in Cl-covered Ge(110)", "sort": "surface segregation", "process": "epitaxy on Ge from the vapour, or its doping, pretreatment or contamination", "equation": "Te (deep) + Ge (shallow) → Te (shallow) + Ge (deep)", "surface": "Cl-covered Ge(110): unreconstructed. Each dangling bond bears Cl. That layer is crowded, so taking an atom from it also relieves strain.", "series": [{"series": "surface segregation, as the dopant changes (crystal: Ge; face: (110); cover: Cl)", "what_changes": "the dopant", "here": "Te"}, {"series": "surface segregation, as the crystal changes (dopant: Te; face: (110); cover: Cl)", "what_changes": "the crystal", "here": "Ge"}, {"series": "surface segregation, as the face changes (dopant: Te; crystal: Ge; cover: Cl)", "what_changes": "the face", "here": "(110)"}, {"series": "surface segregation, as the cover changes (dopant: Te; crystal: Ge; face: (110))", "what_changes": "the cover", "here": "Cl"}], "method": {"slab": "The slab has 9 atomic layers, and was built at the bulk's r²SCAN+rVV10 lattice constants. Its lowest layer is held, as is the underside's ending of H. The top's reconstruction and cover were chosen, and weren't tested against others. The dopant was relaxed from the lattice's sites, and from those with four neighbours in the lattice also with one bond stretched. No other form, such as an interstitial, was searched for. For this record DFT relaxed all but the 24 held atoms of the slab's 132 (Ge₁₀₇H₁₂TeCl₁₂), in a periodic cell of 12.00 by 11.31 Å at 90° (1.36 nm²) that is 32.5 Å high.", "dft": "Plane-wave PAW DFT in our DFT code, with a cutoff of 510 eV (around which the plane waves fade out), a 2×2 mesh of k-points shifted from Γ by 0.5 and 0.5 of a step, Gaussian smearing of 0.02 eV and a dipole correction. Each gas is one molecule in a box, at the same cutoff. Structures were converged on r²SCAN+rVV10's own forces, to 0.03 eV/Å unless a doubt says otherwise, by our optimiser, in which a learned potential only chooses the next point. Each energy is then a single point with a search for lower electronic states, magnetic ones included. The values in HSE06-D3(BJ), rev-vdW-DF2, RPBE and ωB97M-V are such single points on r²SCAN+rVV10's structures, and not those methods' own minima or saddles. RPBE has no dispersion term, so can put a state that dispersion binds, as it does a large adsorbed molecule, far too high.", "search": "Each slab was relaxed by DFT from the built lattice, with no search for rebuilt forms, so a lower form may exist."}, "known_errors": ["This sort of step missed our check against measurements. Against 6 measured segregation enthalpies on Si(001) and Ge(001), r²SCAN+rVV10 was off by 0.29 eV on average (53% of their mean size), and too low in 4. On the same structures the error was 0.30 eV (53%) in HSE06-D3(BJ), 0.26 eV (47%) in rev-vdW-DF2, 0.28 eV (51%) in RPBE. Of 9 differences over 0.3 eV between those cases, r²SCAN+rVV10 had the right sign in 8, and was off by 0.39 eV (72%) on average. The references are all one laboratory's, from growth that may not have reached equilibrium, and no compound was checked.", "On our structures, mostly of non-metals, VASP's single points repeated 133 of r²SCAN+rVV10's barriers to 0.008 eV on average (1% of their mean size), and 159 reaction energies to 0.012 eV (1%). A finer k-mesh moved such values by under 0.01 eV on average (under 1%), and by 0.17 eV at most.", "Segregation energies can depend more on the k-mesh than that average, where the dopant gives a carrier. A dopant can also give its carrier to the surface's own states, and its energy then needn't have levelled off by the deep reference's layer.", "Energies are electronic ones, extrapolated to no smearing, with no zero-point, thermal or entropy terms and no spin–orbit coupling. They hold for this slab and coverage, and the slab's size wasn't varied for this case."], "doubts": ["Some of these results are doubtful; see the notes after them."], "values": [{"quantity": "segregation energy to the top atomic layer", "definition": "The neutral slab's energy with the Te atom there, less that with it in the sixth atomic layer, so it's negative where the shallower site is favoured. There is one Te atom to 136 Å² of the face, so neither state is the dilute bulk's. In a covered site the Te atom starts bonded to that site's Cl.", "eV": {"r²SCAN+rVV10": -1.78, "HSE06-D3(BJ)": -1.83, "rev-vdW-DF2": -1.6, "RPBE": -1.67}, "agreement": "The slab's 3 methods with dispersion agree on the sign, and span 0.23 eV, or 13% of r²SCAN+rVV10's value. RPBE, without dispersion, has the same sign as r²SCAN+rVV10."}, {"quantity": "segregation energy to the second atomic layer", "definition": "As for the value before, at this site.", "eV": {"r²SCAN+rVV10": -1.42, "HSE06-D3(BJ)": -1.53, "rev-vdW-DF2": -1.53, "RPBE": -1.53}, "agreement": "The slab's 3 methods with dispersion agree on the sign, and span 0.11 eV, or 8% of r²SCAN+rVV10's value. RPBE, without dispersion, has the same sign as r²SCAN+rVV10."}, {"quantity": "segregation energy to the third atomic layer", "definition": "As for the value before, at this site.", "eV": {"r²SCAN+rVV10": -0.57, "HSE06-D3(BJ)": -0.61, "rev-vdW-DF2": -0.76, "RPBE": -0.86}, "agreement": "The slab's 3 methods with dispersion agree on the sign, and span 0.19 eV, or 33% of r²SCAN+rVV10's value. RPBE, without dispersion, has the same sign as r²SCAN+rVV10."}, {"quantity": "segregation energy to the fourth atomic layer", "definition": "As for the value before, at this site.", "eV": {"r²SCAN+rVV10": -0.17, "HSE06-D3(BJ)": -0.12, "rev-vdW-DF2": -0.26, "RPBE": -0.31}, "agreement": "The slab's 3 methods with dispersion agree on the sign, and span 0.14 eV, or 82% of r²SCAN+rVV10's value. RPBE, without dispersion, has the same sign as r²SCAN+rVV10."}, {"quantity": "segregation energy to the top atomic layer, with that site's Cl gone to the gas as ½ Cl₂", "definition": "The energy of the slab with a bare Te atom in its top layer and of half a Cl₂ molecule, less that of the wholly covered slab with the Te atom in the sixth atomic layer.", "eV": {"r²SCAN+rVV10": -0.51, "HSE06-D3(BJ)": -0.51, "rev-vdW-DF2": -0.62, "RPBE": -1.12}, "agreement": "The slab's 3 methods with dispersion agree on the sign, and span 0.11 eV, or 22% of r²SCAN+rVV10's value. RPBE, without dispersion, has the same sign as r²SCAN+rVV10."}], "notes": ["HSE06-D3(BJ)'s values are less sure, since the program warned of the state “Te in the top atomic layer, without that site's Cl” (gap may close)."], "states": {"about": "All of these are r²SCAN+rVV10's, unless a key names another method. An atom's number is its place in the cell, and a bonded neighbour is any atom within about 1.3 times the sum of the covalent radii, which at a saddle can be a mere contact. Bader's charges are left out where their basins were doubtful, and on a slab with covalent bonds between like atoms, where their signs can mislead. Löwdin's are on another scale, and are too positive by the electrons that their orbitals miss, as their mean shows. Atoms' moments are Hirshfeld's. A slab's gap and edges are those of the whole thin slab at its k-points, surface states and underside included, so they aren't the material's own. Those points omit Γ, so they can overstate even the slab's gap, and serve only to compare states. Where a molecule has no bound empty level, its LUMO is a state of its box. The dipole is the whole cell's, and is positive where its positive end is on top.", "each": [{"state": "Te in the top atomic layer", "formula": "Ge₁₀₇H₁₂TeCl₁₂", "forms_relaxed_by_dft": 1, "bonded_neighbours_Å": {"Te8": "Cl131 2.47, Ge5 2.67, Ge4 2.67, Ge20 2.85"}, "loewdin_charges_e": {"Te8": 0.68, "mean of all atoms": 0.03}, "gap_eV": {"r²SCAN+rVV10": 1.32, "HSE06-D3(BJ)": 1.69}, "band_edges_from_the_vacuum_eV": {"r²SCAN+rVV10": {"highest_filled": -6.58, "lowest_empty": -5.25}, "HSE06-D3(BJ)": {"highest_filled": -6.82, "lowest_empty": -5.13}}, "dipole_e_Å": -1.46, "positions_Å": "Ge4 2.00 4.27 23.11; Ge5 6.00 4.27 23.11; Te8 4.00 5.82 23.95; Ge20 4.00 6.89 21.30; Cl131 4.00 4.93 26.25"}, {"state": "Te in the second atomic layer", "formula": "Ge₁₀₇H₁₂TeCl₁₂", "forms_relaxed_by_dft": 2, "bonded_neighbours_Å": {"Te20": "Ge32 2.65, Ge22 2.67, Ge23 2.67"}, "loewdin_charges_e": {"Te20": 0.33, "mean of all atoms": 0.03}, "gap_eV": {"r²SCAN+rVV10": 1.19, "HSE06-D3(BJ)": 1.55}, "band_edges_from_the_vacuum_eV": {"r²SCAN+rVV10": {"highest_filled": -6.64, "lowest_empty": -5.45}, "HSE06-D3(BJ)": {"highest_filled": -6.89, "lowest_empty": -5.34}}, "dipole_e_Å": -1.61, "positions_Å": "Te20 4.00 6.89 21.37; Ge22 1.88 8.51 21.14; Ge23 6.12 8.51 21.14; Ge32 4.00 5.58 19.06"}, {"state": "Te in the third atomic layer", "formula": "Ge₁₀₇H₁₂TeCl₁₂", "forms_relaxed_by_dft": 2, "bonded_neighbours_Å": {"Te32": "Ge44 2.63, Ge29 2.67, Ge28 2.67, Ge20 2.83"}, "loewdin_charges_e": {"Te32": 0.38, "mean of all atoms": 0.03}, "gap_eV": {"r²SCAN+rVV10": 1.02, "HSE06-D3(BJ)": 1.3}, "band_edges_from_the_vacuum_eV": {"r²SCAN+rVV10": {"highest_filled": -6.56, "lowest_empty": -5.55}, "HSE06-D3(BJ)": {"highest_filled": -6.77, "lowest_empty": -5.47}}, "dipole_e_Å": -1.68, "positions_Å": "Ge20 4.00 6.84 21.77; Ge28 1.86 4.14 19.22; Ge29 6.14 4.14 19.22; Te32 4.00 5.74 19.16; Ge44 4.00 7.18 16.95"}, {"state": "Te in the fourth atomic layer", "formula": "Ge₁₀₇H₁₂TeCl₁₂", "forms_relaxed_by_dft": 2, "bonded_neighbours_Å": {"Te44": "Ge47 2.70, Ge46 2.70, Ge56 2.74, Ge32 2.84"}, "loewdin_charges_e": {"Te44": 0.33, "mean of all atoms": 0.03}, "gap_eV": {"r²SCAN+rVV10": 0.39, "HSE06-D3(BJ)": 0.52}, "band_edges_from_the_vacuum_eV": {"r²SCAN+rVV10": {"highest_filled": -5.65, "lowest_empty": -5.27}, "HSE06-D3(BJ)": {"highest_filled": -5.68, "lowest_empty": -5.16}}, "dipole_e_Å": -1.47, "positions_Å": "Ge32 4.00 5.53 19.73; Te44 4.00 7.02 17.31; Ge46 1.83 8.63 17.24; Ge47 6.17 8.63 17.24; Ge56 4.00 5.55 15.00"}, {"state": "Te in the sixth atomic layer", "formula": "Ge₁₀₇H₁₂TeCl₁₂", "forms_relaxed_by_dft": 2, "bonded_neighbours_Å": {"Te68": "Ge70 2.74, Ge71 2.74, Ge80 2.74, Ge56 2.80"}, "loewdin_charges_e": {"Te68": 0.3, "mean of all atoms": 0.03}, "gap_eV": {"r²SCAN+rVV10": 0.31, "HSE06-D3(BJ)": 0.44}, "band_edges_from_the_vacuum_eV": {"r²SCAN+rVV10": {"highest_filled": -5.56, "lowest_empty": -5.24}, "HSE06-D3(BJ)": {"highest_filled": -5.54, "lowest_empty": -5.11}}, "dipole_e_Å": -1.49, "positions_Å": "Ge56 4.00 5.47 15.59; Te68 4.00 7.06 13.30; Ge70 1.78 8.67 13.26; Ge71 6.22 8.67 13.26; Ge80 4.00 5.51 11.04"}, {"state": "Te in the top atomic layer, without that site's Cl", "formula": "Ge₁₀₇H₁₂TeCl₁₁", "forms_relaxed_by_dft": 1, "bonded_neighbours_Å": {"Te8": "Ge5 2.65, Ge4 2.65, Ge20 2.67"}, "loewdin_charges_e": {"Te8": 0.37, "mean of all atoms": 0.03}, "moments_muB": {"cell": 0.58}, "gap_eV": {"r²SCAN+rVV10": 0.02, "HSE06-D3(BJ)": 0.08}, "dipole_e_Å": -1.05, "positions_Å": "Ge4 1.97 4.26 23.13; Ge5 6.04 4.26 23.13; Te8 4.00 5.92 23.51; Ge20 4.00 7.11 21.13"}, {"state": "Cl₂ in the gas", "formula": "Cl₂", "bonded_neighbours_Å": {"Cl1": "Cl2 1.99"}, "loewdin_charges_e": {"Cl1": 0.05, "mean of all atoms": 0.05}, "homo_lumo_gap_eV": {"r²SCAN+rVV10": 3.47, "HSE06-D3(BJ)": 4.75}}]}, "notes_on_the_results": {"doubts": ["In the state “Te in the second atomic layer”, Ge8–Te20 has opened to 3.33 Å, so the dopant doesn't have all of that site's bonds."]}, "run_times": ["r²SCAN+rVV10 relaxation in our DFT code, with the learned potential PET-MAD choosing the steps, 9 runs (132 atoms): 252 to 990 s each on 16 vCPUs (AMD EPYC, Intel Xeon).", "r²SCAN+rVV10 single point in our DFT code, with a search for lower electronic states, 9 runs (132 atoms): 279 to 646 s each on 16 vCPUs (AMD EPYC, AMD EPYC 9755, Intel Xeon, Intel Xeon 6975P-C).", "r²SCAN+rVV10 relaxation in our DFT code, with the learned potential PET-MAD choosing the steps (131 atoms): 1,490 s on 32 vCPUs (Intel Xeon).", "r²SCAN+rVV10 single point in our DFT code, with a search for lower electronic states (131 atoms): 865 s on 32 vCPUs (Intel Xeon).", "r²SCAN+rVV10 relaxation of a molecule in our DFT code, with the learned potential PET-MAD choosing the steps (2 atoms): 25 s on 8 vCPUs (AMD EPYC).", "r²SCAN+rVV10 single point of a molecule in our DFT code, with a search for lower electronic states (2 atoms): 19 s on 8 vCPUs (AMD EPYC).", "rev-vdW-DF2 single point in our DFT code, with a search for lower electronic states, 5 runs (132 atoms): 268 to 1,218 s each on 16 vCPUs (AMD EPYC, Intel Xeon).", "RPBE single point in our DFT code, with a search for lower electronic states, 5 runs (132 atoms): 182 to 912 s each on 16 vCPUs (AMD EPYC, Intel Xeon).", "HSE06-D3(BJ) single point in our DFT code, with a search for lower electronic states, 5 runs (132 atoms): 848 to 1,620 s each on 32 vCPUs (AMD EPYC, Intel Xeon).", "ωB97M-V single point in our DFT code, with a search for lower electronic states (132 atoms): 4,331 s on 32 vCPUs (AMD EPYC).", "rev-vdW-DF2 single point in our DFT code, with a search for lower electronic states (131 atoms): 139 s on 32 vCPUs (AMD EPYC).", "RPBE single point in our DFT code, with a search for lower electronic states (131 atoms): 378 s on 32 vCPUs (Intel Xeon).", "HSE06-D3(BJ) single point in our DFT code, with a search for lower electronic states (131 atoms): 1,365 s on 60 vCPUs (AMD EPYC).", "rev-vdW-DF2 single point of a molecule in our DFT code, with a search for lower electronic states (2 atoms): 15 s on 8 vCPUs (Intel Xeon).", "RPBE single point of a molecule in our DFT code, with a search for lower electronic states (2 atoms): 8 s on 8 vCPUs (Intel Xeon).", "HSE06-D3(BJ) single point of a molecule in our DFT code, with a search for lower electronic states (2 atoms): 13 s on 8 vCPUs (Intel Xeon).", "ωB97M-V single point of a molecule in our DFT code, with a search for lower electronic states (2 atoms): 32 s on 8 vCPUs (Intel Xeon)."]}